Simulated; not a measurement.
{"formula": "CoPt3", "space_group": "P4/mmm", "property": "magnetocrystalline anisotropy and orbital moments", "method": {"name": "r²SCAN with spin–orbit coupling, in the projected form, by second variation, summed by tetrahedra", "program": "dft", "known_error": "On 20 ferromagnetic metals in our tests, given their measured structures and orders, it had the measured easy direction for 16 and the anisotropy constant within a factor of two for 10, but another order can reverse its sign. r²SCAN has no unique form for spins that can tilt. On 60 random magnets with small cells, in the DFT code but with smearing, older PAW data and coarser k-meshes, the spin–orbit part in its multicollinear form, which we trust less, differed from the projected form's by a median of 21%, and had the other sign for 6. In the projected form, second variation came within 10% of self-consistent runs for 56 of the 58 of those that had both."}, "notes": ["The anisotropy field is 2K/M, the magnetic hardness is √(K/μ₀M²), and the bound on the energy product is for a coercivity as large as that field.", "With so heavy an element, second variation can be a third off a self-consistent result.", "The anisotropy is for 0 K, and includes the dipolar energy. We haven't tested the orbital moments against measurements.", "An element's sites are numbered as they come in the structure.", "The remaining notes are on the crystal's structure and ground state.", "r²SCAN puts the magnetic metals Cr, Fe and Co too low in energy beside many of their compounds, so one that has been made can seem unstable, most of all where that element is among its competing phases.", "r²SCAN can give a metal moments that are too large, or that the real one lacks, and can choose the wrong order."], "structure": {"cell": {"a": 2.722, "c": 7.73}, "sites": [["Co", "1a", 0, 0, 0], ["Pt", "1b", 0, 0, 0.5], ["Pt", "2h", 0.5, 0.5, 0.231]], "relaxed_in": "r²SCAN", "starting_structure": "a calculated one from the Alexandria database"}, "values": {"anisotropy_constant_MJ_per_m3": 4.34, "anisotropy_energy_meV_per_magnetic_atom": 1.6, "easy_axis": "c", "direction_is_clear_of_the_k_point_error": true, "anisotropy_field_T": 18, "magnetic_hardness_parameter": 3.78, "bound_on_the_energy_product_kJ_per_m3": 76, "spin_magnetisation_T": 0.62, "orbital_moments_μB": {"spins along c": {"Co": 0.085, "Pt1": 0.022, "Pt2": 0.076}, "spins along a": {"Co": 0.045, "Pt1": 0.023, "Pt2": 0.083}}}, "measured": ["Measured on CoPt3 (phase not stated): magnetic anisotropy constant 0.38 MJ/m³ (uniaxial perpendicular Ku, polycrystalline MBE film grown on silica at 300 C).", "Measured on Co0.25Pt0.75 (alloy, disordered fcc, Fm-3m): magnetic anisotropy constant 0.25 MJ/m³ (perpendicular anisotropy energy, (111)-textured 200 Å-class film grown at 200 °C on Pt underlayer).", "Measured on CoPt3 (Pm-3m): saturation magnetisation 0.377 T."], "ground_state": {"method": "r²SCAN", "program": "dft", "energy_above_hull_meV_per_atom": 23, "magnetic_order": "ferromagnetic"}, "notes_on_the_results": {"notes": ["Spin–orbit coupling is added to the collinear state by second variation. In r²SCAN the spin moments within atomic spheres are Co 2.26, Pt1 0.18, Pt2 0.37 μB. The magnetic atoms are taken to be those of Co.", "The easy axis is c. Spins at right angles to it, along a, cost 1.55 meV per magnetic atom more, so K = 4.34 MJ/m³, to within about 0.41 from the k-points and how they are summed.", "In meV per magnetic atom, the energy along a less that along c is made of +1.30 from spin–orbit coupling in second variation with smearing, +0.29 from removing the smearing and −0.05 from the dipolar fields between the atoms (without a sample's shape). Half the change in each element's spin–orbit energy is Co +0.03, Pt +0.89. That splits what two elements cause together equally between them, and would add up to the first part if second order were exact.", "Orbital moments are means over a site's atoms, projected on orthogonalised (Löwdin) atomic orbitals, in second variation, and positive where parallel to the atom's spin.", "The dipolar part is summed over the spin density of the run without spin–orbit coupling. It leaves out each atom's field on itself, taking an atom to be all the points that lie nearest to it. With touching spheres as the atoms, it would be −0.04 meV per magnetic atom, in place of −0.05.", "In its projected form, r²SCAN sees the spin density only along the direction that is being tested, so a tilt of the spins away from that direction has no exchange field.", "The finest k-mesh has 26,460 points. The directions' energies are summed on it by tetrahedra, which have no smearing but converge more slowly with the k-mesh. The density, the spin and orbital moments and the elements' shares have a Gaussian smearing of 0.1 eV. The PAW data and the cutoff, of 627 eV, are the defaults of the DFT code.", "The remaining notes are on the crystal's structure and ground state.", "The crystal lies 23 meV per atom above another structure of this formula, a measured one (COD 1524398) in space group Pm-3m."]}, "run_times": {"this_property": ["r²SCAN single point (4 atoms, 980 k-points, spin-polarised): 14 s on 4 vCPUs (Intel Xeon).", "NumPy and SciPy, dipolar sum over the spin density: 1 s on 4 vCPUs (Intel Xeon).", "r²SCAN single point with force-theorem magnetic anisotropy, continued from the converged state, 2 runs (4 atoms, 980 k-points, spin-polarised): 2.1 min (7,840-point k-mesh for the non-self-consistent bands) and 4.2 min (26,460-point k-mesh for the non-self-consistent bands) on 4 vCPUs (Intel Xeon).", "Together these used 26 vCPU-minutes."]}}